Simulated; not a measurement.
{"formula": "Ba2DyNbO6", "space_group": "Fm-3m", "property": "surface energy and band edges", "of": {"face": "(1 1 0)", "termination": "2 O, with Ba2DyNbO2 at 1.41 Å beneath it as cut"}, "method": {"name": "r²SCAN on a slab, with HSE06 for the band edges that are marked so", "program": "our DFT code", "known_error": "In our tests on ten faces, ionisation energies were on average 0.4 eV off in HSE06 and 0.8 in r²SCAN, and up to 1.1 and 1.7 too low (MgO), and seven faces' affinities 0.3 and 0.4 eV off on average, and up to 0.9 and 1.2; the surface energy is untested."}, "notes": ["The band edges are the crystal's own, and leave out the face's states in the gap.", "The cut parts a slightly buckled plane of atoms, and a face that ends in the whole plane can have very different values.", "The cut breaks 23.7 Ba–O (2.99 Å) and 7.9 Dy–O (2.24 Å) bonds per nm², for the two new faces together.", "The band edges leave out the 4f levels of Dy, which may really lie in the gap and set the ionisation energy or the affinity.", "The slab is bare and stoichiometric. A learned potential (PET-OMat) chose its cut and starting positions, from which r²SCAN relaxed it, with its middle held. A reconstruction may have been missed.", "The remaining notes are on the crystal's structure and ground state.", "Dy is calculated as trivalent, with its 4f electrons held in the core, so their moment and levels are left out. Its PAW file is pslibrary's, regenerated with an added f projector that was set by agreement with VASP.", "The gap in r²SCAN is usually too narrow, but the 4f levels that are left out, above all Pr's and Tb's, can really lie inside a wide gap, and make the real one narrower still."], "caution": "Some of these results are doubtful; see the notes after them.", "values": {"surface_energy_J_per_m2": 1.42, "ionisation_energy_eV": 5.92, "electron_affinity_eV": 2.39, "ionisation_energy_hse06_eV": 6.58, "electron_affinity_hse06_eV": 2.09, "gap_at_face_eV": 2.94, "filled_surface_states_above_valence_top_eV": 0.41, "empty_surface_states_below_conduction_bottom_eV": 0.17, "tensile_surface_stress_averaged_over_directions_N_per_m": -0.1, "outer_atoms_move_out_from_slab_middle_A": {"O": -0.17}}, "structure": {"cell": {"a": 8.461}, "sites": [["Ba", "8c", 0.25, 0.25, 0.25], ["Dy", "4a", 0, 0, 0], ["Nb", "4b", 0.5, 0.5, 0.5], ["O", "24e", 0.2642, 0, 0]], "relaxed_in": "r²SCAN", "starting_structure": "a calculated one from the Materials Project", "slab": {"atoms": 60, "thickness_A": 17.9, "surface_cell": {"a": 5.98, "b": 8.46, "gamma": 90.0}}}, "ground_state": {"method": "r²SCAN", "program": "our DFT code", "energy_above_hull_meV_per_atom": 0, "magnetic_order_without_4f_moments": "none"}, "notes_on_the_results": {"notes": ["The surface stress isn't converged with thickness: a thinner slab gives 0.2 N/m."]}, "run_times": {"this_property": ["The learned potential PET-OMat, first guess at the structure, which DFT may not use (10 atoms): 8 s on 4 vCPUs (AMD EPYC).", "The learned potential PET-OMat, screening and relaxations of candidate slabs, 3 runs (at most 128 atoms): from 83 s (1 face) to 6.8 min (7 faces) on 16 vCPUs (AMD EPYC), summing to 9.9 min.", "Our DFT code, r²SCAN single point, 6 runs (cell with vacuum): from 19 s (50 atoms, 16 k-points) to 49 s (100 atoms, 8 k-points) on 16 vCPUs, summing to 3.0 min.", "Our DFT code, r²SCAN single point, 7 runs: from 10 s (10 atoms, 96 k-points) to 52 s (40 atoms, 6 k-points, cell with vacuum) on 4 vCPUs, summing to 3.4 min.", "Our DFT code, r²SCAN relaxation in a fixed cell, 6 runs (cell with vacuum): from 11 s (30 atoms, 9 k-points, 5 steps) to 63 s (100 atoms, 6 k-points, 7 steps) on 16 vCPUs (AMD EPYC), summing to 3.1 min.", "Our DFT code, r²SCAN single point with band energies, 3 runs (cell with vacuum): from 28 s (50 atoms, 16 k-points, bands at 17 k-points) to 1.7 min (100 atoms, 8 k-points, bands at 18 k-points) on 16 vCPUs (AMD EPYC), summing to 3.0 min.", "Our DFT code, r²SCAN single point with band energies (10 atoms, 4×4×4 k-mesh, bands at 1 k-point): 6 s on 4 vCPUs (AMD EPYC).", "Our DFT code, HSE06 single point, 4 runs: from 16 s (10 atoms, 4×4×4 k-mesh) to 41 min (60 atoms, 6 k-points, cell with vacuum) on 16 vCPUs (AMD EPYC), summing to 55 min.", "Together these used 20 vCPU-hours.", "These runs were for 3 cuts of its faces together."]}}